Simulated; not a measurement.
{"formula": "C26H39Cl2N2O4Y", "space_group": "C2", "property": "band gap", "method": {"name": "HSE06, without phonons or spin–orbit coupling, but for the values that name the coupling", "program": "dft", "known_error": "In our tests on crystals of molecules or rare-gas atoms, HSE06's gap was 2 to 4.6 eV narrower than our G₀W₀'s and 3.8 narrower than one measured band gap, though 0.3 above one edge of absorption."}, "notes": ["Coordinates of k are in the reciprocal axes of the conventional cell."], "values": {"band_gap_eV": 4.05, "gap_type": "direct", "valence_top_at": "Γ", "conduction_bottom_at": "Γ", "least_direct_gap_eV": 4.05, "band_gap_with_spin_orbit_eV": 4.05}, "structure": {"cell": {"a": 10.975, "b": 14.415, "c": 8.368, "beta": 94.7}, "sites": [["N", "4c", 0.1003, -0.0022, 0.7699], ["H", "2a", 0, 0.6294, 0], ["H", "4c", 0.0168, 0.1875, 0.365], ["H", "4c", 0.033, 0.5208, 0.181], ["H", "4c", 0.0685, 0.2826, 0.2561], ["H", "4c", 0.0586, 0.6521, 0.3795], ["H", "4c", 0.069, 0.3765, 0.6197], ["H", "4c", 0.0956, 0.7141, 0.786], ["H", "4c", 0.0943, 0.3261, 0.9887], ["H", "4c", 0.1039, 0.9493, 0.4286], ["H", "4c", 0.1131, 0.4366, 0.2995], ["H", "4c", 0.119, 0.0897, 0.5764], ["H", "4c", 0.1204, 0.5706, 0.5211], ["H", "4c", 0.1468, 0.2809, 0.5444], ["H", "4c", 0.1629, 0.467, 0.1097], ["H", "4c", 0.2016, 0.6725, 0.4869], ["H", "4c", 0.2122, 0.2409, 0.0206], ["H", "4c", 0.2377, 0.3889, 0.8153], ["H", "4c", 0.2232, 0.6207, 0.2022], ["H", "4c", 0.2093, 0.7777, 0.2339], ["H", "4c", 0.2376, 0.4369, 0.5174], ["Y", "2a", 0, 0.067, 0], ["C", "2a", 0, 0.7044, 0], ["C", "2a", 0, 0.8999, 0], ["C", "4c", 0.013, 0.2445, 0.7142], ["C", "4c", 0.0509, 0.8492, 0.88], ["C", "4c", 0.0526, 0.7522, 0.8782], ["C", "4c", 0.1006, 0.9081, 0.7598], ["C", "4c", 0.1094, 0.3091, 0.6511], ["C", "4c", 0.1244, 0.4941, 0.2166], ["C", "4c", 0.1431, 0.6192, 0.4278], ["C", "4c", 0.1501, 0.2748, 0.9309], ["C", "4c", 0.1691, 0.0331, 0.6391], ["C", "4c", 0.1741, 0.9485, 0.5287], ["C", "4c", 0.2097, 0.3173, 0.791], ["C", "4c", 0.2053, 0.5702, 0.2953], ["O", "4c", 0.0701, 0.2039, 0.8587], ["O", "4c", 0.1487, 0.8706, 0.6326], ["Cl", "4c", 0.2065, 0.0778, 0.1786]], "relaxed_in": "r²SCAN+rVV10", "starting_structure": "a measured one from the Crystallography Open Database"}, "ground_state": {"method": "r²SCAN+rVV10", "program": "dft", "energy_above_hull_meV_per_atom": 178, "band_gap_eV": 3.03, "magnetic_order": "none"}, "notes_on_the_results": {"notes": ["The valence bands are as high at the zone-boundary point k = (0, 0, 0.5), to within 0.01 eV.", "The conduction bands are as low at a point near k = (0.25, 0, 0.19), to within 0.01 eV.", "Spin–orbit coupling doesn't change the gap in r²SCAN on this structure, and so is taken not to change HSE06's.", "The remaining notes are on the crystal's structure and ground state.", "Its volume ends 5% smaller than in the measured structure from which it began. The calculation leaves out thermal and zero-point expansion."]}, "run_times": {"this_property": ["HSE06 single point with band energies (74 atoms, 8 k-points, bands at 4 k-points): 37 s on 16 vCPUs (AMD EPYC).", "r²SCAN single point, 2 runs (74 atoms): 17 s (16 k-points) and 27 s (64 k-points) on 16 vCPUs (Intel Xeon).", "r²SCAN single point with band energies, 2 runs (74 atoms, 16 k-points): 47 s (bands at 41 k-points) and 56 s (bands at 45 k-points) on 16 vCPUs (Intel Xeon).", "r²SCAN+SOC single point with band energies (74 atoms, 16 k-points, with a search for the band edges over many further k-points): 3.6 min on 16 vCPUs (Intel Xeon).", "Together these used 1.8 vCPU-hours.", "Of these, the runs added for a study of the band edges with spin–orbit coupling (methods run: r²SCAN, r²SCAN+SOC) used 97 vCPU-minutes.", "A calculation may also rest on runs that weren't added for it."]}}